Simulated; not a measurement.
{"property": "core-level binding energies and their shifts (XPS)", "surface": "amorphous SiO₂ with 4.1 Si–CH₃ per nm²", "species": "The face's own top atoms, with nothing added.", "structure_from": "r²SCAN+rVV10 in our DFT code relaxed it.", "series": ["Core levels of the metals, nitrides and oxides that meet in selective deposition, changing the surface", "Core levels of amorphous SiO₂, changing how the surface is ended"], "slab": "The slab was cut from a glass that the learned potential PET-MAD-S 1.6 quenched from the melt, and that r²SCAN+rVV10 relaxed to zero stress. Its lower part is held, and the cut bonds there are capped with H or OH. That potential chose which silanols to condense, and annealed the top, and r²SCAN+rVV10 then chose among several forms. CH₃ took the place of every silanol's OH, and one Si bears two. Here its cell has 54 O, 29 Si, 24 H and 6 C in all, on 1.45 nm². This is one patch of 1.5 nm² of one glass, whose sites differ from each other and from other patches'. It has strained small rings, and hollows about 5 Å deep. Its CH₃ are crowded, so taking one off can also release strain.", "definition": "A binding energy is the energy that takes one electron out of that atom's core shell, with the other electrons relaxed and the nuclei held, as in the main line of an X-ray photoelectron spectrum (XPS). It counts from the clean face's vacuum level, with the substrate's own lines held where they are on the clean face, as spectra are aligned in practice. A measured spectrum counts from the sample's Fermi level, and so lies several eV lower, so it's the distances between the lines here, the substrate's included, that compare with one. A shift is this line less the other, so that a positive one is a higher binding energy. Its initial-state part is the change in the depth of the shell's Kohn–Sham level without a hole, and its final-state part is the rest, which is negative where the hole is better screened. Satellites, multiplets and vibrations are left out.", "method": "Plane-wave PAW DFT in VASP 6.6.1, in r²SCAN, HSE06 and PBEsol, all on that one structure, with a cutoff of 450 eV, real-space projectors, Gaussian smearing of 0.05 eV, the Γ point, and the Coulomb kernel cut off across the vacuum. The PAW files are O, Si_GW, H and C. Each energy is the difference of two self-consistent total energies, with and without the hole (ΔSCF). The hole is spherical and has no spin, and the rest of the core is frozen. The runs have no spin. The electron leaves the slab. Our own classical correction turns the thin slab, with a hole in every cell, into a thick solid with one hole. It treats the hole as a charge in a layered dielectric (after Komsa and Pasquarello, Phys. Rev. Lett. 110, 095505, 2013), whose permittivity is the slab's own answer to a field in r²SCAN. With a hole the bands' fillings are held, with few or no empty bands, so VASP's warnings of too few bands and of their order are expected. The energy is minimised until a step gains under 3 meV, or for at most 16 steps (twice, if those still gain over 30), in PBEsol from the ground state's orbitals, and then in each other functional from the last one's. That aims at the state which grows out of the ground state, though where the hole pulls an empty level down, electrons can drift into it. Charges are Bader's, from critic2, and count the hole's own. They're only a rough guide to a shift, since a hole makes its atom's basin swell, and the border between two atoms of one element moves easily. A bond here is a distance within about 0.4 Å of the sum of two covalent radii.", "scale": "The calculation gives only differences, so each functional is made to match one measured line of each element, which no shift depends on: C 1s at 290.84 eV in CH4 gas (as given by Wang and Chong, 2025); Si 2p3/2 at 107.1 eV in SiH4 gas (our estimate from the 107.3 eV that Ozaki et al., 2016 give for Si 2p, which we take for the doublet's centre); O 1s at 539.9 eV in H2O gas (as given by Ozaki et al., 2016).", "known_errors": "Our lab check was on OH, water and small molecules on oxides, half of them on TiO₂. r²SCAN missed 14 measured shifts between two lines of one element in one sample by 0.30 eV on average, or 11% of their mean size (HSE06 by 0.31 eV and PBEsol by 0.29 eV), and by 1.1 at most, and had the right sign in 14 of the 14 of 0.2 eV or more. It missed 4 distances between lines of unlike elements by 0.34 eV on average, or 0.16% (HSE06 by 0.26 eV and PBEsol by 0.53 eV), and by 0.5 at most. That met our own marks. It had no case like this one, with such a species on this sort of substrate, so these values' errors may be larger. On the molecules by which we chose the PAW files, r²SCAN's shifts differed on average from those of all-electron PySCF, whose whole core relaxes, by 0.05 eV for C (1%; 10 molecules; 0.03 eV in the final-state part alone), 0.18 eV for Si (7%; 6 molecules; 0.11 eV in the final-state part alone) and 0.03 eV for O (2%; 8 molecules; 0.05 eV in the final-state part alone). In tests on a few insulators and semiconductors, a line moved by 0.03 eV on average and 0.16 at most with the holes twice as far apart, at the same coverage (21 holes, in PBEsol); by 0.03 eV on average and 0.10 at most with a thicker slab (9 holes, in PBEsol); by 0.01 eV on average and 0.08 at most with a finer k-mesh (15 holes, in PBEsol); by 0.03 eV on average and 0.13 at most with a cutoff of 600 eV and exact projectors (9 holes, in r²SCAN). Between our thin slabs of one compound, the distance of the substrate's own lines from each other varies by up to about 0.4 eV (0.7 in SrTiO₃). A line also depends on its structure: bonds 0.02 Å shorter moved one molecule's Hf 4f by 0.22 eV.", "substrate": {"about": "Its own lines are of a hole on one atom near the clean slab's middle, which is only 5 Å under its outermost atoms, moved by their initial-state shifts to the mean of that element's atoms there.", "binding_energy_eV": {"Si 2p3/2": {"r²SCAN": 108.09, "HSE06": 108.1, "PBEsol": 107.83}, "O 1s": {"r²SCAN": 537.34, "HSE06": 537.28, "PBEsol": 537.31}}, "standard_deviation_of_those_atoms'_levels_in_r²SCAN_eV": {"Si": 0.22, "O": 0.18}, "electronic_permittivity_in_the_slab's_middle_in_r²SCAN": 2.3}, "lines": [{"line": "C 1s", "atom": "C1", "which_is": "C bonded to 3 H and Si", "atoms_like_it_with_itself": 6, "bond_lengths_ang": {"H": [1.09, 1.09, 1.09], "Si": [1.85]}, "height_over_the_clean_face's_outermost_heavy_atom_ang": -0.7, "binding_energy_eV": {"r²SCAN": 289.31, "HSE06": 289.33, "PBEsol": 289.33}, "in_r²SCAN": {"bader_charge_without_and_with_the_hole_e": [-0.74, -1.43], "range_of_the_like_atoms'_initial-state_shifts_from_this_one_eV": [-0.15, 0.19], "correction_for_the_hole's_images_already_included_eV": 2.27}}, {"line": "Si 2p3/2", "atom": "Si2", "which_is": "Si bonded to 3 O and C", "atoms_like_it_with_itself": 4, "bond_lengths_ang": {"O": [1.61, 1.64, 1.66], "C": [1.84]}, "height_over_the_clean_face's_outermost_heavy_atom_ang": -1.6, "binding_energy_eV": {"r²SCAN": 107.43, "HSE06": 107.46, "PBEsol": 107.24}, "shifts": [{"from": "the substrate's own line", "eV": {"r²SCAN": -0.66, "HSE06": -0.65, "PBEsol": -0.59}, "initial-state_part_in_r²SCAN_eV": -0.6, "final-state_part_in_r²SCAN_eV": -0.06}], "in_r²SCAN": {"bader_charge_without_and_with_the_hole_e": [3.11, 2.98], "range_of_the_like_atoms'_initial-state_shifts_from_this_one_eV": [-0.3, 0.07], "correction_for_the_hole's_images_already_included_eV": 2.21}}, {"line": "O 1s", "atom": "O3", "which_is": "O bonded to 2 Si", "atoms_like_it_with_itself": 14, "bond_lengths_ang": {"Si": [1.63, 1.64]}, "height_over_the_clean_face's_outermost_heavy_atom_ang": -1.6, "binding_energy_eV": {"r²SCAN": 537.11, "HSE06": 537.04, "PBEsol": 537.08}, "shifts": [{"from": "the substrate's own line", "eV": {"r²SCAN": -0.23, "HSE06": -0.24, "PBEsol": -0.23}, "initial-state_part_in_r²SCAN_eV": -0.17, "final-state_part_in_r²SCAN_eV": -0.06}], "in_r²SCAN": {"bader_charge_without_and_with_the_hole_e": [-1.64, -0.92], "range_of_the_like_atoms'_initial-state_shifts_from_this_one_eV": [-0.34, 0.29], "correction_for_the_hole's_images_already_included_eV": 2.19}}, {"line": "Si 2p3/2", "atom": "Si4", "which_is": "Si bonded to 2 O and 2 C", "atoms_like_it_with_itself": 1, "bond_lengths_ang": {"O": [1.64, 1.65], "C": [1.85, 1.85]}, "height_over_the_clean_face's_outermost_heavy_atom_ang": -1.8, "binding_energy_eV": {"r²SCAN": 106.66, "HSE06": 106.67, "PBEsol": 106.53}, "shifts": [{"from": "the substrate's own line", "eV": {"r²SCAN": -1.43, "HSE06": -1.43, "PBEsol": -1.3}, "initial-state_part_in_r²SCAN_eV": -1.25, "final-state_part_in_r²SCAN_eV": -0.18}], "in_r²SCAN": {"bader_charge_without_and_with_the_hole_e": [3.02, 2.58], "correction_for_the_hole's_images_already_included_eV": 2.19}}, {"line": "Si 2p3/2", "atom": "Si5", "which_is": "Si bonded to 4 O", "atoms_like_it_with_itself": 2, "bond_lengths_ang": {"O": [1.6, 1.61, 1.62, 1.65]}, "height_over_the_clean_face's_outermost_heavy_atom_ang": -2.1, "binding_energy_eV": {"r²SCAN": 108.08, "HSE06": 108.11, "PBEsol": 107.85}, "shifts": [{"from": "the substrate's own line", "eV": {"r²SCAN": -0.01, "HSE06": 0.01, "PBEsol": 0.01}, "initial-state_part_in_r²SCAN_eV": -0.17, "final-state_part_in_r²SCAN_eV": 0.16}], "in_r²SCAN": {"bader_charge_without_and_with_the_hole_e": [3.22, 3.48], "range_of_the_like_atoms'_initial-state_shifts_from_this_one_eV": [0.0, 0.08], "correction_for_the_hole's_images_already_included_eV": 2.15}}], "agreement_of_the_functionals": {"shifts_whose_sign_they_agree_on": 3, "shifts_whose_sign_they_disagree_on": 0, "other_shifts_within_0.1_eV_of_zero_in_one_or_more": 1, "their_mean_span": "0.06 eV, or 10% of the shifts' mean size"}, "structure": {"about": "In Å, with z along the outward normal. The atoms with lines are numbered, and the slab's nearest atoms follow.", "cell_ang": [[12.048, 0.0, 0.0], [-0.184, 12.041, 0.0], [0.0, 0.0, 22.0]], "atoms": ["C1 0.00 0.00 0.00", "Si2 0.24 -4.30 -0.83", "O3 1.65 -5.14 -0.87", "Si4 1.46 -0.27 -1.10", "Si5 6.10 2.44 -1.40", "H -0.81 -0.68 -0.27", "H 0.24 -0.14 1.05", "H -0.37 1.02 -0.12", "O 7.21 3.47 -0.86", "O -0.90 -5.44 -0.80", "O 5.00 1.94 -0.34", "O 5.28 3.25 -2.53", "Si 3.21 -5.46 -1.22", "O 0.96 -0.12 -2.65", "O 2.62 0.85 -0.72", "O 6.89 1.09 -1.93", "O -0.06 -3.39 -2.19", "C 0.01 -3.37 0.73", "C 2.37 -1.87 -0.97", "H 1.81 -2.66 -1.43", "H 0.09 -4.09 1.55", "H -1.01 -2.96 0.76", "H 3.29 -1.79 -1.55", "H 2.63 -2.15 0.05", "H 0.70 -2.55 0.92", "O 3.63 -4.34 -2.32", "H 1.40 -7.81 -1.01", "Si 4.21 0.54 -0.73", "O 3.49 -6.95 -1.86"]}, "run_times": ["the ground state of a slab in VASP, in PBEsol and then r²SCAN and then HSE06, with its answer to a field (113 atoms): 1,512 s on 16 vCPUs (AMD EPYC).", "a core hole of a slab in VASP, in PBEsol and then r²SCAN and then HSE06, 7 runs (113 atoms): 428 to 653 s each on 16 vCPUs (AMD EPYC, Intel Xeon)."]}